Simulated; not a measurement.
{"formula": "Ni4Zn3", "space_group": "R-3", "property": "Bader charges", "method": {"name": "r²SCAN, with Bader's analysis of the density", "program": "our DFT code", "known_error": "In our tests on over 100 crystals, our DFT code's and VASP's mean charges of an element differed by 0.01 e in the median, and by about 0.3 e at most, in perchlorates, where our DFT code's match a calculation with all the electrons."}, "notes": ["Sites are numbered by element in the order of the structure's list, and are given only where an element's atoms differ by 0.05 e or more.", "A Bader charge is not an oxidation state: in a salt it's usually smaller, and in an alloy it also counts how the atoms share the space.", "Our own script averages the atoms' charges, and gives any maximum of the density on a bond between two like atoms of a non-metal or metalloid to those atoms.", "Electrons between the atoms, as in an electride, count as an atom's unless the density has a maximum there."], "values": {"mean_charges_e": {"Ni": -0.19, "Zn": 0.25}, "charges_of_unlike_sites_e": {"Ni1": -0.1, "Ni2": -0.19, "Ni3": -0.2}, "mean_basin_volumes_Å3": {"Ni": 11.7, "Zn": 10.9}}, "structure": {"cell": {"a": 10.592, "c": 4.918}, "sites": [["Ni", "3a", 0, 0, 0], ["Ni", "3b", 0, 0, 0.5], ["Ni", "18f", 0.0471, 0.2376, 0.1647], ["Zn", "18f", 0.0466, 0.2353, 0.669]], "relaxed_in": "r²SCAN", "starting_structure": "a calculated one from the Alexandria database"}, "ground_state": {"method": "r²SCAN", "program": "our DFT code", "energy_above_hull_meV_per_atom": 24, "magnetic_order": "none"}, "run_times": {"this_property": ["Our DFT code, r²SCAN single point with Bader charges (14 atoms, 640 k-points): 28 s on 16 vCPUs (AMD EPYC)."]}}